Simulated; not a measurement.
{"formula": "AlTi4N3", "space_group": "P6_3/mmc", "property": "electric field gradients and quadrupole couplings", "method": {"name": "r²SCAN", "program": "dft", "known_error": "In our tests on 74 crystals, 83 quadrupole couplings of various elements lay typically 10% from the measured ones, and within 25% four times in five, though small ones can be far off."}, "notes": ["The gradients are for atoms at rest. Vzz is the tensor's principal value of largest size. A coupling is the size of eQVzz/h, for the isotope's tabulated quadrupole moment Q (Stone, IAEA, INDC(NDS)-0833, 2021). A site's number counts its element's sites in the structure's order."], "caution": "The crystal's structure or ground state is in some doubt; see the notes after the results.", "values": {"sites": {"Al": {"Vzz_1e21_V_per_m2": -4.03, "asymmetry": 0.0, "Vzz_axis": "along c", "isotope": "27Al", "quadrupole_coupling_size_MHz": 14.3, "highest_NQR_line_MHz": 4.29}, "Ti1": {"Vzz_1e21_V_per_m2": 1.34, "asymmetry": 0.0, "isotope": "49Ti", "quadrupole_coupling_size_MHz": 8.03, "highest_NQR_line_MHz": 1.72}, "Ti2": {"Vzz_1e21_V_per_m2": -0.5, "asymmetry": 0.0, "isotope": "49Ti", "quadrupole_coupling_size_MHz": 2.98, "highest_NQR_line_MHz": 0.638}, "N1": {"Vzz_1e21_V_per_m2": -0.31, "asymmetry": 0.0, "isotope": "14N", "quadrupole_coupling_size_MHz": 0.152, "highest_NQR_line_MHz": 0.114}, "N2": {"Vzz_1e21_V_per_m2": 0.18, "asymmetry": 0.0, "isotope": "14N", "quadrupole_coupling_size_MHz": 0.089, "highest_NQR_line_MHz": 0.067}}}, "structure": {"cell": {"a": 2.98, "c": 23.405}, "sites": [["Al", "2c", "1/3", "2/3", 0.25], ["Ti", "4e", 0, 0, 0.1544], ["Ti", "4f", "1/3", "2/3", 0.0539], ["N", "2a", 0, 0, 0], ["N", "4f", "1/3", "2/3", 0.6052]], "relaxed_in": "r²SCAN", "starting_structure": "a measured one from the Crystallography Open Database"}, "ground_state": {"method": "r²SCAN", "program": "dft", "energy_above_hull_meV_per_atom": 0, "magnetic_order": "none"}, "notes_on_the_results": {"notes": ["By Löwdin's projections, Al's p orbital along the axis of Vzz holds 1.05 electrons, and the two across it 0.70 each on average. These counts move charge from anions to cations, so they compare only between sites with like neighbours, and to about 0.03 electron. They can explain a change of tens of percent in a gradient, but no smaller one.", "At Ti1, Ti2, N1 and N2, a coarser mesh of k-points may change the gradient by up to a quarter, or by 0.04 × 10²¹ V/m² where it is small.", "The remaining notes are on the crystal's structure and ground state.", "The ground state's bands, in r²SCAN, touch or overlap only slightly, and that functional can close a real gap."]}, "run_times": {"this_property": ["r²SCAN single point with electric field gradients, 2 runs (16 atoms): 5 s (867 k-points) and 12 s (1,323 k-points) on 16 vCPUs.", "r²SCAN single point (16 atoms, 867 k-points): 8 s on 16 vCPUs (AMD EPYC).", "Together these used 6.7 vCPU-minutes."]}}